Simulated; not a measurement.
{"formula": "Sc2Cu2Ga", "space_group": "Immm", "property": "plasma frequency and Fermi velocity", "method": {"name": "r²SCAN", "program": "The DFT code and BoltzTraP2 26.3.1", "known_error": "In our tests on 28 metals, its plasma frequencies missed the measured ones by 13% in the median and were mostly too high, most of all in the magnets Fe and FeSn, at 1.7 and 2.6 times the measured."}, "notes": ["BoltzTraP2 interpolated the bands from 965 irreducible k-points. The sums over the Fermi surface are at 300 K, without spin–orbit coupling. The plasma frequency is Drude's, unscreened. All electrons are taken to have one mean free path λ, which isn't calculated. Correlations that make electrons heavier are left out.", "These are the figures of the magnetic order that is given, and can change much with that order."], "caution": "The crystal's structure or ground state is in some doubt; see the notes after the results.", "structure": {"cell": {"a": 4.081, "b": 5.145, "c": 8.014}, "sites": [["Sc", "4i", 0, 0, 0.3001], ["Cu", "4g", 0, 0.2681, 0], ["Ga", "2b", 0, 0.5, 0.5]], "relaxed_in": "r²SCAN", "starting_structure": "a calculated one from the Alexandria database"}, "values": {"plasma_frequency_eV": 4.05, "rms_fermi_velocity_1e5_m_per_s": 3.89, "resistivity_times_mean_free_path_1e-16_ohm_m2": 12.6, "lowest_plasma_frequency_eV": 3.75, "highest_plasma_frequency_eV": 4.33, "resistivity_times_mean_free_path_along_best_axis_1e-16_ohm_m2": 11.1, "resistivity_times_mean_free_path_along_worst_axis_1e-16_ohm_m2": 15.0, "spin_polarisation_of_current_percent": 1}, "ground_state": {"method": "r²SCAN", "program": "dft", "energy_above_hull_meV_per_atom": 42, "magnetic_order": "ferromagnetic", "kind_of_order_is_decided_in_this_method": false}, "notes_on_the_results": {"notes": ["The plasma frequency is 4.33 eV along a, 4.05 along c and 3.75 along b, with a root mean square of 4.05.", "The resistivity times λ is 11.1 × 10⁻¹⁶ Ω m² along a, 12.2 along c and 15.0 along b, with a harmonic mean of 12.6.", "The mean plasma frequency is 2.87 eV for the majority spin and 2.86 eV for the minority spin, which add in squares. In these sums the two spins have 0.39 and 0.30 states per eV and atom, with root-mean-square velocities of 3.67 and 4.16 × 10⁵ m/s. With one relaxation time, the current's spin polarisation is 1%, in favour of the majority spin.", "The remaining notes are on the crystal's structure and ground state.", "The magnetic order is undecided, since the lowest states are too close to rank with confidence. DFT often gives a metal weak moments that the real one lacks, so this one's may not be real."]}, "run_times": {"this_property": ["r²SCAN single point with band energies, 5 runs (5 atoms, 1,080 k-points, spin-polarised): from 8 s (bands at 152 k-points) to 27 s (bands at 965 k-points) on 16 vCPUs, summing to 98 s.", "BoltzTraP2, band interpolation and Boltzmann transport, 3 runs (5 atoms, 11 bands): from 6 s (152 irreducible k-points) to 11 s (965 irreducible k-points) on 4 vCPUs (AMD EPYC), summing to 25 s.", "Together these used 28 vCPU-minutes."]}}